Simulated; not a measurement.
{"formula": "MgPd3Au2", "space_group": "Cmmm", "property": "plasma frequency and Fermi velocity", "method": {"name": "r²SCAN", "program": "The DFT code and BoltzTraP2 26.3.1", "known_error": "In our tests on 28 metals, its plasma frequencies missed the measured ones by 13% in the median and were mostly too high, most of all in the magnets Fe and FeSn, at 1.7 and 2.6 times the measured."}, "notes": ["BoltzTraP2 interpolated the bands from 3312 irreducible k-points. The sums over the Fermi surface are at 300 K, without spin–orbit coupling. The plasma frequency is Drude's, unscreened. All electrons are taken to have one mean free path λ, which isn't calculated. Correlations that make electrons heavier are left out."], "caution": "The crystal's structure or ground state is in some doubt; see the notes after the results.", "values": {"plasma_frequency_eV": 5.38, "rms_fermi_velocity_1e5_m_per_s": 8.35, "resistivity_times_mean_free_path_1e-16_ohm_m2": 14.8, "lowest_plasma_frequency_eV": 5.1, "highest_plasma_frequency_eV": 5.75, "resistivity_times_mean_free_path_along_best_axis_1e-16_ohm_m2": 13.1, "resistivity_times_mean_free_path_along_worst_axis_1e-16_ohm_m2": 16.2}, "structure": {"cell": {"a": 4.154, "b": 12.465, "c": 7.401}, "sites": [["Mg", "4i", 0, 0.159, 0], ["Pd", "4k", 0, 0, 0.25], ["Pd", "8n", 0, 0.33, 0.2371], ["Au", "2b", 0.5, 0, 0], ["Au", "2c", 0.5, 0, 0.5], ["Au", "4j", 0, 0.1685, 0.5]], "relaxed_in": "r²SCAN", "starting_structure": "a calculated one from the Alexandria database"}, "ground_state": {"method": "r²SCAN", "program": "dft", "energy_above_hull_meV_per_atom": 44, "magnetic_order": "none"}, "notes_on_the_results": {"notes": ["The plasma frequency is 5.75 eV along a, 5.26 along b and 5.10 along c, with a root mean square of 5.38. On their own k-mesh, these sums have 0.25 states per eV and atom at the Fermi level.", "The resistivity times λ is 13.1 × 10⁻¹⁶ Ω m² along a, 15.4 along b and 16.2 along c, with a harmonic mean of 14.8.", "The remaining notes are on the crystal's structure and ground state.", "The crystal lies 44 meV per atom above another structure of this formula, one built by analogy with a form of Pd₃Au₂Cd, in space group Cmmm too but with its atoms arranged differently."]}, "run_times": {"this_property": ["r²SCAN single point with band energies, 13 runs (12 atoms, 240 k-points): from 6 s (bands at 83 k-points) to 33 s (bands at 627 k-points) on 16 vCPUs, summing to 3.9 min.", "BoltzTraP2, band interpolation and Boltzmann transport, 4 runs (12 atoms, 8 bands): from 11 s (83 irreducible k-points) to 20 s (484 irreducible k-points) on 4 vCPUs (AMD EPYC), summing to 61 s.", "BoltzTraP2, band interpolation and Boltzmann transport (12 atoms, 8 bands, 3,312 irreducible k-points): 38 s on 32 vCPUs (AMD EPYC).", "Together these used 87 vCPU-minutes."]}}